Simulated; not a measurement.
{"series": "Guests put into the same voids of amorphous Hf₄₁Si₁₁N₄₈, in which only the guest changes", "guest": "Mg", "host": "amorphous Hf₄₁Si₁₁N₄₈", "what": "One extra Mg atom, put in turn into each cell's roomiest void and the roomiest that lies 4.5 Å or more from that, and the lowest way that was found out of the place in which it comes to rest. That can be the site of a host atom, which it has pushed away. These are single hops, often uphill or with neighbours moving too, and not a path across the film.", "method": "Plane-wave PAW DFT in our DFT code, in neutral cells at the host's own lattice, with a Gaussian smearing of 0.1 eV and no vibrational terms. r²SCAN relaxed the atoms to about 0.025 eV/Å, and ran climbing-image elastic bands to 0.06, at the one k-point (¼, ¼, ¼) and without the program's default test that a top has only one unstable direction. Its energies are single points with a search for lower electronic states, on a shifted 2×2×2 mesh, with a smooth cutoff centred on 510 eV, and are extrapolated to no smearing. PBEsol and RPBE have the same structures, scaled to the host's volume in that functional, with no relaxation or search of their own, so a very low barrier can come out negative. They start from r²SCAN's state, or for a foreign guest from V to Ni afresh, with a moment on it.", "search": "The learned potential PET-MAD-S 1.6 let the guest fall, up to six times, to any lower state that it found within 2 Å or behind a barrier under 0.3 eV. It then pulled it in up to 16 directions until it rested in a well 2 Å or more away, and relaxed up to six of those paths. r²SCAN ran up to four of the lowest. From r²SCAN's start, another learned potential then made bands to up to 32 points around the guest, and r²SCAN ran up to three of the lowest. Where r²SCAN met a lower start, both searches proposed again from there, for up to six rounds in all. r²SCAN's lowest band from the last start that moves the guest 1.8 Å or more is given, with any that ends in a well preferred.", "definitions": "The solution energy is the cell's with the guest, less the host's and that of an atom of the guest's element. Where the host relaxed to a lower state once the guest was taken out, that state is the reference (host_settled_by_eV). The barrier is the path's top over its start, and the top over the element is the sum of those two. Any settling of the glass along the path counts in its top and end. An element's reference is its crystal, relaxed in each functional: hexagonal close-packed Mg. A rate is (kT/h) exp(−barrier/kT), with that prefactor assumed, for a guest that is already at the start. It ignores the hop back, and so is no rate of diffusion. Neighbours lie within 0.45 Å of the sum of the two covalent radii. Charges and volumes are Bader's, and are null where the program warned of unstable basins at or beside the guest, and for Be, whose charges proved erratic. Moments are Hirshfeld's, and in a host that is otherwise no magnet a small one on the cell alone may be an artefact. atoms_near lists those within 3.6 Å of the guest, by their x, y and z from it in Å. band is at the one k-point, and gives each image's distance of the guest from its start in Å, and its energy in eV. Of the other bands, an unfinished one was usually stopped as too high, so its top is no saddle, and one to no well ends under 0.05 eV below its top. band's_warnings are the program's own codes. estimated_change_at_a_relaxed_volume_eV comes from the pressures and the bulk modulus, and isn't included in any value.", "lab_check": "This missed its check. It rests on three loose measurements of Cu's activation energy, with a mark of 25% on average. The last probably includes the energy of solution, and our mean top over the element is 58% under it. We found no value that we could use for amorphous Ta–N, Ta–Si–N, Ti–Si–N, W–N or a carbide. In 32 scored cases in metallic glasses the same barrier was on average 53% off, and too low in all. So these single hops' barriers and rates shouldn't be taken for those of long-range diffusion. No solution energy was checked.", "known_errors": "Sites differ, so in nitrides and carbides a case's mean solution energy has a standard error of about 0.24 eV (34% of its typical size), and its mean barrier one of 0.23 eV (18%). In other hosts those are 0.16 eV (26%) and 0.18 eV (16%). A missed path leaves a barrier too high, and a missed site leaves a solution energy too high and usually its barrier too low. A settling of the glass that no run exposed counts as binding, and leaves a solution energy too low. The later rounds of the search lowered the first round's top by over 0.1 eV in 161 of 791 voids. In 5% of hops the motion across the top is chiefly the host's, so the barrier of the guest's own step may differ. In 15 cases, a search twice as hard from another seed moved 90 solution energies by a mean of 0.24 eV (31% of their mean size): 22 down and 14 up by over 0.1 eV, and at worst by 2.0. It moved 88 barriers by a mean of 0.29 eV (22% of their mean size): 22 down and 24 up by over 0.1 eV, and at worst by 2.5. It moved those 15 cases' mean barriers by a mean of 0.16 eV (12% of their mean size). Going from the one k-point to the mesh moved 1309 barriers of voids and vacancies by a mean of 0.05 eV (5% of their mean size), and a 3×3×3 mesh then moved 16 voids' barriers by a mean of 0.02 eV (1% of their mean size). VASP's r²SCAN, on the same structures, differed from 23 barriers by a mean of 0.005 eV (0.5% of their mean size). The test of a top's order left 13 voids' barriers unchanged, 12 of them in metallic glasses. Three more, in trial cells of nitrides, gave no comparison, as the repeat found a lower start. No larger cell was tried.", "the_host": {"cells": "3 periodic cells with no surface, chosen from four or five for a low energy and no strong Bragg peak, though so small a cell can be partly ordered or demixed. Learned potentials quenched them from the melt (NEP89, under 1 GPa, at about 600 K/ps; PET-MAD-S 1.6 at about 300 K/ps), with springs to keep hot anions from pairing. The learned PET-MAD-S 1.6 annealed each briefly and kept whichever of 430 or more local disturbances, swaps of unlike atoms among them, lowered it, and r²SCAN relaxed it to about zero stress. Such a glass can still settle further, and a deposited film can be more porous, less pure or crystalline.", "atoms_in_a_cell": {"Hf": 46, "N": 54, "Si": 12}, "in_r²SCAN_without_spin": {"density_g_cm3": 9.89, "one_cell's_rough_bulk_modulus_GPa": 170, "states_at_the_Fermi_level_per_eV_and_atom": 0.15, "mean_Bader_charges_e": {"Hf": 2.19, "N": -1.85, "Si": -0.09}}}, "over_the_voids": {"solution_energy_eV": {"count": 6, "mean": {"r²SCAN": 0.47, "PBEsol": 0.17, "RPBE": 0.63}, "r²SCAN's_range": [-0.12, 1.02], "r²SCAN's_standard_error": 0.19, "methods'_agreement_beyond_0.05_eV": {"on_each_member's_sign": {"agree": 3, "disagree": 2, "too_close_to_tell": 1}, "on_each_pair's_order": {"agree": 13, "disagree": 0, "too_close_to_tell": 2}}}, "barrier_eV": {"count": 6, "mean": {"r²SCAN": 1.34, "PBEsol": 1.42, "RPBE": 1.26}, "r²SCAN's_range": [0.53, 1.98], "r²SCAN's_standard_error": 0.24, "methods'_agreement_beyond_0.05_eV": {"on_each_member's_sign": {"agree": 6, "disagree": 0}, "on_each_pair's_order": {"agree": 13, "disagree": 2}}}, "top_over_the_element_eV": {"count": 6, "mean": {"r²SCAN": 1.81, "PBEsol": 1.6, "RPBE": 1.89}, "r²SCAN's_range": [1.07, 2.26], "r²SCAN's_standard_error": 0.18, "methods'_agreement_beyond_0.05_eV": {"on_each_member's_sign": {"agree": 6, "disagree": 0}, "on_each_pair's_order": {"agree": 14, "disagree": 0, "too_close_to_tell": 1}}}}, "voids": [{"cell": 1, "solution_energy_eV": {"r²SCAN": 0.3, "PBEsol": 0.04, "RPBE": 0.5}, "barrier_eV": {"r²SCAN": 1.97, "PBEsol": 2.17, "RPBE": 1.77}, "top_over_the_element_eV": {"r²SCAN": 2.26, "PBEsol": 2.21, "RPBE": 2.27}, "end_over_start_eV": {"r²SCAN": 1.2, "PBEsol": 1.14, "RPBE": 1.09}, "log10_of_the_hop's_rate_per_s": {"100 °C": {"r²SCAN": -13.7, "PBEsol": -16.4, "RPBE": -11.0, "spread": 5.4}, "400 °C": {"r²SCAN": -1.6, "PBEsol": -3.1, "RPBE": -0.1, "spread": 3.0}}, "in_r²SCAN": {"start's_distance_from_the_void_Å": 3.1, "at_the_start": {"neighbours": {"Hf": {"count": 8, "shortest_Å": 2.7, "mean_Å": 3.12}, "N": {"count": 3, "shortest_Å": 2.0, "mean_Å": 2.11}}, "charge_e": 1.63, "volume_Å³": 5.6, "moment_μB": 0.0, "atoms_near": "N -1.18 1.62 0.08; N -0.14 -1.95 0.67; N -0.62 -0.63 -2.07; Hf 0.58 -2.20 -1.46; Hf 0.97 2.73 -0.18; N 2.39 -1.61 -0.52; Hf -1.62 1.50 -1.96; N -1.96 -0.02 2.32; Hf -0.90 1.77 2.35; Si 2.02 1.09 -2.07; Hf 1.92 -2.02 1.47; Hf 3.33 0.39 0.01; Hf -1.04 -1.79 2.67; Hf -3.30 0.74 0.61; N 2.77 -0.25 2.17; N -3.29 0.18 -1.42"}, "host_atoms_displaced_over_1_Å_at_the_start": {}, "rise_in_the_cell's_pressure_on_insertion_GPa": 0.6, "estimated_change_at_a_relaxed_volume_eV": {"solution_energy": -0.01, "barrier": -0.02}, "at_the_top": {"neighbours": {"Hf": {"count": 5, "shortest_Å": 2.73, "mean_Å": 2.97}, "N": {"count": 4, "shortest_Å": 2.0, "mean_Å": 2.17}, "Si": {"count": 1, "shortest_Å": 2.64, "mean_Å": 2.64}}, "charge_e": 1.69, "volume_Å³": 5.0, "moment_μB": 0.0, "atoms_near": "N 1.68 -0.48 0.97; N -1.87 0.47 -0.76; N 0.83 -0.44 -1.96; N -1.14 -0.57 2.09; Si 1.02 2.36 -0.59; N -0.85 -2.41 -0.78; Hf -2.46 -1.03 0.56; Hf -0.86 1.31 -2.48; Si 0.38 -2.13 -2.05; Hf 2.73 -1.05 -0.72; Hf 0.80 -0.85 2.81; Hf 2.48 1.39 1.36"}, "moving_most_across_the_top": "the guest", "at_the_end": {"neighbours": {"Hf": {"count": 5, "shortest_Å": 2.9, "mean_Å": 3.13}, "N": {"count": 4, "shortest_Å": 2.03, "mean_Å": 2.13}, "Si": {"count": 1, "shortest_Å": 2.72, "mean_Å": 2.72}}, "charge_e": 1.71, "volume_Å³": 5.1, "moment_μB": 0.0}, "jump_Å": 2.54, "neighbours_left_behind": 7, "other_atoms_that_moved_over_1_Å": ["Hf 2.6"], "band": [[0.0, 0.0], [0.2, 0.18], [0.2, 0.23], [0.4, 0.6], [0.7, 1.49], [1.6, 1.86], [2.2, 1.98], [2.4, 1.32], [2.5, 1.24]], "other_bands'_tops_eV": ["2.02"], "proposed_paths_that_gave_no_band": 2, "moved_with_spin": false, "rise_in_the_cell's_pressure_from_start_to_top_GPa": 0.41}}, {"cell": 1, "solution_energy_eV": {"r²SCAN": -0.12, "PBEsol": -0.26, "RPBE": 0.07}, "barrier_eV": {"r²SCAN": 1.98, "PBEsol": 1.88, "RPBE": 1.86}, "top_over_the_element_eV": {"r²SCAN": 1.87, "PBEsol": 1.62, "RPBE": 1.92}, "end_over_start_eV": {"r²SCAN": 1.36, "PBEsol": 1.37, "RPBE": 1.27}, "log10_of_the_hop's_rate_per_s": {"100 °C": {"r²SCAN": -13.9, "PBEsol": -12.5, "RPBE": -12.2, "spread": 1.7}, "400 °C": {"r²SCAN": -1.7, "PBEsol": -0.9, "RPBE": -0.7, "spread": 1.0}}, "in_r²SCAN": {"start's_distance_from_the_void_Å": 0.3, "at_the_start": {"neighbours": {"Hf": {"count": 7, "shortest_Å": 2.93, "mean_Å": 3.03}, "N": {"count": 5, "shortest_Å": 2.11, "mean_Å": 2.3}, "Si": {"count": 1, "shortest_Å": 2.7, "mean_Å": 2.7}}, "charge_e": 1.68, "volume_Å³": 5.0, "moment_μB": 0.0, "atoms_near": "N -1.61 -0.53 1.26; N 0.11 -1.94 -0.86; N 1.48 0.59 1.70; N -1.60 0.58 -1.64; N -0.90 2.38 0.25; Si 1.95 1.28 -1.36; Hf -1.76 -1.44 -1.85; Hf 1.07 2.58 0.94; Hf -2.73 1.18 0.24; Hf -0.46 2.29 -1.93; Hf -0.13 0.17 3.06; Hf 2.23 -2.14 -0.32; Hf -0.63 -2.96 0.90; N 1.11 -2.42 2.00"}, "host_atoms_displaced_over_1_Å_at_the_start": {}, "rise_in_the_cell's_pressure_on_insertion_GPa": 0.94, "estimated_change_at_a_relaxed_volume_eV": {"solution_energy": -0.03, "barrier": 0.02}, "at_the_top": {"neighbours": {"Hf": {"count": 5, "shortest_Å": 2.67, "mean_Å": 3.06}, "N": {"count": 2, "shortest_Å": 1.95, "mean_Å": 2.0}, "Si": {"count": 1, "shortest_Å": 2.49, "mean_Å": 2.49}}, "charge_e": 1.61, "volume_Å³": 6.0, "moment_μB": 0.0, "atoms_near": "N -0.80 0.62 1.67; N -1.48 -0.92 -1.07; Si 2.28 -0.40 -0.94; Hf 0.03 -0.38 -2.64; N -1.10 2.38 -0.95; Hf -2.68 -0.54 1.05; Hf 1.01 0.92 2.65; Hf -1.35 2.57 1.11; N 1.72 -1.04 2.71; N -1.63 -2.35 1.93; Hf -1.59 -3.06 -1.03"}, "moving_most_across_the_top": "the guest", "at_the_end": {"neighbours": {"Hf": {"count": 7, "shortest_Å": 2.69, "mean_Å": 3.04}, "N": {"count": 3, "shortest_Å": 2.04, "mean_Å": 2.05}, "Si": {"count": 1, "shortest_Å": 2.71, "mean_Å": 2.71}}, "charge_e": 1.63, "volume_Å³": 5.2, "moment_μB": 0.0, "cell's_moment_μB": 0.3}, "jump_Å": 2.97, "neighbours_left_behind": 7, "other_atoms_that_moved_over_1_Å": ["Hf 2.3"], "band": [[0.0, 0.0], [0.0, 0.41], [0.2, 0.73], [0.3, 0.89], [0.4, 0.73], [0.9, 1.07], [1.9, 1.87], [2.5, 1.67], [2.7, 1.82], [2.9, 1.59], [3.0, 1.24]], "other_bands'_tops_eV": ["2.14", "2.13 (unfinished)", "2.38 (unfinished)", "2.79 (unfinished)", "3.55 (unfinished)"], "moved_with_spin": false, "rise_in_the_cell's_pressure_from_start_to_top_GPa": -0.54}}, {"cell": 2, "solution_energy_eV": {"r²SCAN": 1.0, "PBEsol": 0.63, "RPBE": 1.13}, "barrier_eV": {"r²SCAN": 0.53, "PBEsol": 0.63, "RPBE": 0.46}, "top_over_the_element_eV": {"r²SCAN": 1.53, "PBEsol": 1.25, "RPBE": 1.6}, "end_over_start_eV": {"r²SCAN": 0.37, "PBEsol": 0.61, "RPBE": 0.28}, "log10_of_the_hop's_rate_per_s": {"100 °C": {"r²SCAN": 5.7, "PBEsol": 4.4, "RPBE": 6.6, "spread": 2.2}, "400 °C": {"r²SCAN": 9.2, "PBEsol": 8.5, "RPBE": 9.7, "spread": 1.2}}, "in_r²SCAN": {"start's_distance_from_the_void_Å": 0.4, "at_the_start": {"neighbours": {"Hf": {"count": 9, "shortest_Å": 2.93, "mean_Å": 3.22}, "N": {"count": 3, "shortest_Å": 2.09, "mean_Å": 2.11}}, "charge_e": 1.67, "volume_Å³": 6.0, "moment_μB": 0.0, "atoms_near": "N -1.54 1.06 -0.93; N 1.17 -0.75 1.57; N 1.60 1.27 -0.60; Hf 2.78 0.29 0.86; Hf -2.86 0.28 0.62; N -2.43 -1.65 0.21; N 1.05 -2.83 -0.96; Hf 0.95 2.96 0.71; Hf 0.43 1.98 -2.48; N -2.04 0.24 2.47; N -1.14 -1.98 -2.28; Hf 0.88 -1.52 -2.71; Hf -0.34 -1.18 3.05; N -0.20 -2.91 1.58; Hf -1.00 -3.14 -0.45; Hf 1.79 -2.77 0.92; N -0.02 0.21 -3.42; Hf -2.04 -0.10 -2.79"}, "host_atoms_displaced_over_1_Å_at_the_start": {}, "rise_in_the_cell's_pressure_on_insertion_GPa": 0.24, "estimated_change_at_a_relaxed_volume_eV": {"solution_energy": 0.0, "barrier": -0.01}, "at_the_top": {"neighbours": {"Hf": {"count": 6, "shortest_Å": 2.71, "mean_Å": 2.98}, "N": {"count": 4, "shortest_Å": 2.03, "mean_Å": 2.25}}, "charge_e": 1.64, "volume_Å³": 5.9, "moment_μB": 0.0, "atoms_near": "N 1.23 -1.55 0.43; N -1.95 -0.31 0.79; N 1.85 1.19 0.74; N 1.41 0.55 -2.03; Hf 0.76 2.49 -0.73; N 0.38 -0.28 2.67; Hf 2.65 -0.51 -0.69; Hf -0.52 -2.10 1.77; Hf -2.84 -0.51 -1.05; Hf -0.21 1.72 2.62; N -1.77 0.32 -2.61; N -0.34 3.13 0.88; Hf 2.47 -0.31 2.34"}, "moving_most_across_the_top": "the guest", "at_the_end": {"neighbours": {"Hf": {"count": 6, "shortest_Å": 2.68, "mean_Å": 2.92}, "N": {"count": 4, "shortest_Å": 2.04, "mean_Å": 2.1}}, "charge_e": 1.66, "volume_Å³": 5.3, "moment_μB": 0.0}, "jump_Å": 2.27, "neighbours_left_behind": 7, "other_atoms_that_moved_over_1_Å": [], "band": [[0.0, 0.0], [0.2, 0.0], [0.5, -0.01], [1.0, 0.28], [1.7, 0.57], [2.0, 0.48], [2.3, 0.41]], "band's_warnings": ["neb_end_point"], "other_bands'_tops_eV": ["1.12", "1.57", "1.64", "1.12 (unfinished)"], "moved_with_spin": false, "rise_in_the_cell's_pressure_from_start_to_top_GPa": 0.4}}, {"cell": 2, "solution_energy_eV": {"r²SCAN": 1.02, "PBEsol": 0.79, "RPBE": 1.21}, "barrier_eV": {"r²SCAN": 1.06, "PBEsol": 1.0, "RPBE": 0.95}, "top_over_the_element_eV": {"r²SCAN": 2.09, "PBEsol": 1.78, "RPBE": 2.16}, "end_over_start_eV": {"r²SCAN": 0.37, "PBEsol": 0.12, "RPBE": 0.35}, "log10_of_the_hop's_rate_per_s": {"100 °C": {"r²SCAN": -1.5, "PBEsol": -0.6, "RPBE": 0.0, "spread": 1.5}, "400 °C": {"r²SCAN": 5.2, "PBEsol": 5.7, "RPBE": 6.0, "spread": 0.8}}, "in_r²SCAN": {"start's_distance_from_the_void_Å": 0.3, "at_the_start": {"neighbours": {"Hf": {"count": 6, "shortest_Å": 2.74, "mean_Å": 3.04}, "N": {"count": 4, "shortest_Å": 2.12, "mean_Å": 2.25}, "Si": {"count": 1, "shortest_Å": 2.7, "mean_Å": 2.7}}, "charge_e": 1.62, "volume_Å³": 5.8, "moment_μB": 0.0, "atoms_near": "N -1.01 0.83 -1.67; N 1.49 0.38 1.57; N 1.69 0.07 -1.60; N -1.70 1.15 1.13; Si 0.62 1.33 -2.28; Hf 2.57 -0.92 0.17; N 1.03 2.57 -1.04; Hf -1.19 2.70 -0.30; N 0.00 -2.33 -1.89; Hf -0.37 1.28 2.69; Hf -1.68 -1.17 -2.28; N -2.42 -1.84 -0.41; Hf -0.77 -3.11 0.05; Hf -3.10 -0.37 0.88"}, "host_atoms_displaced_over_1_Å_at_the_start": {}, "rise_in_the_cell's_pressure_on_insertion_GPa": 0.6, "estimated_change_at_a_relaxed_volume_eV": {"solution_energy": -0.01, "barrier": 0.01}, "at_the_top": {"neighbours": {"Hf": {"count": 6, "shortest_Å": 2.68, "mean_Å": 3.01}, "N": {"count": 4, "shortest_Å": 2.05, "mean_Å": 2.22}, "Si": {"count": 1, "shortest_Å": 2.62, "mean_Å": 2.62}}, "charge_e": 1.65, "volume_Å³": 5.4, "moment_μB": 0.0, "atoms_near": "N -0.94 0.77 -1.65; N 1.54 0.17 1.53; N -1.70 1.05 1.16; N 1.79 -0.05 -1.49; Si 0.71 1.22 -2.21; Hf 2.34 -1.30 0.21; N 1.03 2.46 -0.94; Hf -1.20 2.61 -0.31; Hf -0.32 1.04 2.69; N -2.26 -1.93 -0.34; Hf -1.60 -1.22 -2.31; N 0.10 -2.47 -1.83; Hf -3.01 -0.61 1.09; Hf -0.61 -3.20 0.05"}, "moving_most_across_the_top": "N, 4.7 Å from the guest", "at_the_end": {"neighbours": {"Hf": {"count": 7, "shortest_Å": 2.6, "mean_Å": 3.06}, "N": {"count": 5, "shortest_Å": 2.0, "mean_Å": 2.16}}, "charge_e": 1.68, "volume_Å³": 4.8, "moment_μB": 0.0, "cell's_moment_μB": 0.7}, "jump_Å": 2.63, "neighbours_left_behind": 5, "other_atoms_that_moved_over_1_Å": ["Hf 1.1", "N 1.1"], "band": [[0.0, 0.0], [0.2, 0.51], [0.1, 1.14], [0.4, 0.71], [0.8, 0.24], [1.8, 0.61], [2.6, 0.44]], "band's_warnings": ["neb_end_point"], "other_bands'_tops_eV": ["1.35", "1.35", "1.59", "1.10 (to no well)", "1.50 (unfinished)", "1.60 (unfinished)"], "moved_with_spin": false, "rise_in_the_cell's_pressure_from_start_to_top_GPa": -0.67}}, {"cell": 3, "solution_energy_eV": {"r²SCAN": 0.11, "PBEsol": -0.3, "RPBE": 0.29}, "barrier_eV": {"r²SCAN": 0.97, "PBEsol": 1.2, "RPBE": 0.94}, "top_over_the_element_eV": {"r²SCAN": 1.07, "PBEsol": 0.9, "RPBE": 1.24}, "end_over_start_eV": {"r²SCAN": 0.49, "PBEsol": 0.72, "RPBE": 0.57}, "log10_of_the_hop's_rate_per_s": {"100 °C": {"r²SCAN": -0.1, "PBEsol": -3.4, "RPBE": 0.2, "spread": 3.6}, "400 °C": {"r²SCAN": 5.9, "PBEsol": 4.1, "RPBE": 6.1, "spread": 2.0}}, "in_r²SCAN": {"start's_distance_from_the_void_Å": 0.1, "at_the_start": {"neighbours": {"Hf": {"count": 7, "shortest_Å": 2.89, "mean_Å": 3.1}, "N": {"count": 3, "shortest_Å": 2.11, "mean_Å": 2.14}, "Si": {"count": 1, "shortest_Å": 2.74, "mean_Å": 2.74}}, "charge_e": 1.62, "volume_Å³": 5.7, "moment_μB": 0.0}, "host_atoms_displaced_over_1_Å_at_the_start": {}, "rise_in_the_cell's_pressure_on_insertion_GPa": -0.12, "estimated_change_at_a_relaxed_volume_eV": {"solution_energy": 0.0, "barrier": -0.08}, "at_the_top": {"neighbours": {"Hf": {"count": 6, "shortest_Å": 2.74, "mean_Å": 3.08}, "N": {"count": 3, "shortest_Å": 1.99, "mean_Å": 2.1}, "Si": {"count": 1, "shortest_Å": 2.63, "mean_Å": 2.63}}, "charge_e": 1.63, "volume_Å³": 5.5, "moment_μB": 0.0}, "moving_most_across_the_top": "the guest", "at_the_end": {"neighbours": {"Hf": {"count": 7, "shortest_Å": 2.88, "mean_Å": 3.07}, "N": {"count": 4, "shortest_Å": 1.99, "mean_Å": 2.23}, "Si": {"count": 1, "shortest_Å": 2.89, "mean_Å": 2.89}}, "charge_e": 1.66, "volume_Å³": 5.4, "moment_μB": 0.0}, "jump_Å": 2.33, "neighbours_left_behind": 5, "other_atoms_that_moved_over_1_Å": ["Hf 1.5"], "band": [[0.0, 0.0], [0.2, 0.32], [0.4, 0.93], [0.6, 1.01], [1.0], [1.6, 0.9], [2.3, 0.64]], "other_bands'_tops_eV": ["1.09", "1.17", "1.60", "1.72 (unfinished)", "2.17 (unfinished)"], "moved_with_spin": false, "rise_in_the_cell's_pressure_from_start_to_top_GPa": 1.85}}, {"cell": 3, "solution_energy_eV": {"r²SCAN": 0.54, "PBEsol": 0.16, "RPBE": 0.58}, "barrier_eV": {"r²SCAN": 1.53, "PBEsol": 1.66, "RPBE": 1.59}, "top_over_the_element_eV": {"r²SCAN": 2.07, "PBEsol": 1.82, "RPBE": 2.17}, "end_over_start_eV": {"r²SCAN": 0.33, "PBEsol": 0.41, "RPBE": 0.5}, "log10_of_the_hop's_rate_per_s": {"100 °C": {"r²SCAN": -7.8, "PBEsol": -9.6, "RPBE": -8.6, "spread": 1.8}, "400 °C": {"r²SCAN": 1.7, "PBEsol": 0.7, "RPBE": 1.2, "spread": 1.0}}, "in_r²SCAN": {"start's_distance_from_the_void_Å": 1.7, "at_the_start": {"neighbours": {"Hf": {"count": 6, "shortest_Å": 2.77, "mean_Å": 3.15}, "N": {"count": 2, "shortest_Å": 1.99, "mean_Å": 2.15}, "Si": {"count": 1, "shortest_Å": 2.58, "mean_Å": 2.58}}, "charge_e": 1.58, "volume_Å³": 6.3, "moment_μB": 0.0, "atoms_near": "N 0.90 -1.22 -1.29; N -0.32 -1.83 1.37; Si 1.26 2.00 -1.05; Hf -0.46 -0.10 2.73; Si 2.54 -1.47 -0.75; Hf -0.04 -3.01 -0.45; Hf -0.93 2.78 0.92; Si -2.86 0.89 0.70; N 1.79 -0.32 2.62; Hf -2.51 -1.86 1.11; Hf 1.61 -0.03 -2.94; N -2.62 2.03 -0.60; Hf -1.31 1.95 -2.42; N 3.40 -0.30 0.20; N -2.12 -2.73 -0.76"}, "host_atoms_displaced_over_1_Å_at_the_start": {"Hf": 1, "N": 1, "Si": 1}, "rise_in_the_cell's_pressure_on_insertion_GPa": 1.3, "estimated_change_at_a_relaxed_volume_eV": {"solution_energy": -0.04, "barrier": 0.01}, "at_the_top": {"neighbours": {"Hf": {"count": 6, "shortest_Å": 2.76, "mean_Å": 3.05}, "N": {"count": 2, "shortest_Å": 1.93, "mean_Å": 1.97}}, "charge_e": 1.52, "volume_Å³": 7.1, "moment_μB": 0.0, "atoms_near": "N -0.35 1.59 -1.05; N -1.77 -0.92 -0.22; Hf -0.83 -2.50 0.83; Hf 1.26 2.34 0.79; Hf 1.53 -0.80 2.37; Hf -2.31 0.87 -1.79; Si -0.21 1.20 2.98; Hf 0.93 1.55 -2.72; N -1.04 -0.28 -3.10; N 1.51 -2.65 1.29; N -0.36 -1.84 2.76; N -0.16 -3.24 -1.02; Hf -1.80 -2.21 -2.11"}, "moving_most_across_the_top": "the guest", "at_the_end": {"neighbours": {"Hf": {"count": 7, "shortest_Å": 2.88, "mean_Å": 3.26}, "N": {"count": 3, "shortest_Å": 2.1, "mean_Å": 2.2}, "Si": {"count": 2, "shortest_Å": 2.8, "mean_Å": 2.83}}, "charge_e": 1.65, "volume_Å³": 5.8, "moment_μB": 0.0}, "jump_Å": 4.03, "neighbours_left_behind": 7, "other_atoms_that_moved_over_1_Å": ["Si 3.0", "Si 1.6", "Si 1.3"], "band": [[0.0, 0.0], [0.1, 0.69], [0.1, 1.54], [0.2, 1.18], [0.1, 1.2], [0.1, 1.12], [0.1, 0.93], [1.1, 1.27], [2.1, 1.56], [3.2, 0.89], [4.0, 0.38]], "other_bands'_tops_eV": ["1.63", "1.81 (unfinished)", "2.53 (unfinished)", "3.42 (unfinished)", "4.47 (unfinished)"], "moved_with_spin": false, "rise_in_the_cell's_pressure_from_start_to_top_GPa": -0.13}}], "run_times": ["a search for paths on the learned potential PET-MAD-S 1.6 (113 atoms): 3,421 s on 16 vCPUs (AMD EPYC).", "r²SCAN relaxations and elastic bands in our DFT code, for a guest in a void, 14 runs (113 atoms): 59 to 96 s each on one H100.", "searches for saddles and their ends with a learned potential, and not DFT, 7 runs (113 atoms): 73 to 164 s each on one shared H100.", "searches for lower electronic states, and single points in r²SCAN, PBEsol and RPBE, in our DFT code, 9 runs (112 to 113 atoms): 42 to 158 s each on one H100.", "a search for paths on the learned potential PET-MAD-S 1.6 (113 atoms): 1,410 s on 4 vCPUs (Intel Xeon).", "r²SCAN relaxation of an element's crystal in our DFT code (2 atoms): 7 s on 8 vCPUs (AMD EPYC).", "PBEsol relaxation of an element's crystal in our DFT code (2 atoms): 6 s on 8 vCPUs (AMD EPYC).", "RPBE relaxation of an element's crystal in our DFT code (2 atoms): 7 s on 8 vCPUs (AMD EPYC)."]}